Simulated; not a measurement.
{"formula": "Mg2.833Sn0.167N2", "space_group": "Ia-3", "property": "random alloy", "of": {"alloy": "(Mg1-xSnx)3N2", "x": 0.056}, "method": {"name": "r²SCAN on a special quasirandom cell of 120 atoms, at 0 K and without the entropy of mixing; the gap is HSE06's without spin–orbit coupling, self-consistent on one k-point, plus what a dense mesh adds in the end members, and with degenerate band edges averaged", "program": "The DFT code, and icet 4.0 for the arrangement", "known_error": "In our tests on 150 semiconductors to which it gave 1 to 4 eV, HSE06 missed the measured gap by 0.3 eV on average, and was up to about 1 eV too narrow in ionic ones."}, "notes": ["In our tests two codes' mixing energies differed by up to 1.3 meV per atom, which here would be 0.04 eV in the interaction parameter.", "The cell holds only 4 Sn atoms, so it is a rough stand-in for a random alloy.", "The distances are means over each shared site's 4 nearest atoms in the structure that is given, and leave out any bond that the cell has formed since.", "The formation energy is relative to hcp Mg, grey Sn and N₂ molecules.", "Coordinates of k are in the reciprocal axes of the conventional cell."], "caution": "Some of these results are doubtful; see the notes after them.", "values": {"band_gap_eV": 1.2, "band_gap_with_spin_orbit_eV": 1.2, "gap_type": null, "bowing_at_this_x_eV": null, "end_members_gaps_in_this_structure_eV": {"Mg3N2": 2.75}, "mixing_energy_meV_per_atom": 35.0, "interaction_parameter_eV_per_shared_site": 1.113, "formation_energy_eV_per_atom": -0.804, "density_g_per_cm3": 3.08, "volume_Å3_per_atom": 12.57, "volume_above_vegards_law_percent": 0.1, "mean_lengths_of_the_given_structures_bonds_Å": {"Mg–N": 2.15, "Sn–N": 2.32}}, "structure": {"cell": {"a": 10.02}, "sites": [[{"Mg": 0.944, "Sn": 0.056}, "48e", 0.0955, 0.1388, 0.6328], ["N", "8a", 0, 0, 0], ["N", "24d", 0.2855, 0, 0.25]], "relaxed_in": "r²SCAN", "starting_structure": "one between the relaxed Mg3N2 and Sn3N2, both begun in the structure of Mg3N2, which is a calculated one from the Materials Project"}, "ground_state": {"method": "r²SCAN", "program": "dft", "energy_above_hull_meV_per_atom": 74}, "notes_on_the_results": {"notes": ["The cell didn't keep the structure that is given, since the atoms of one kind of site moved 0.27 Å together, so its values are those of a distorted form.", "The valence top has only 37% of its weight near k = (0.36, 0, 0). So the gap is neither direct nor indirect, and may be that of an impurity level within Mg3N2's gap.", "The bowing has no value, since the end members' structures differ too much.", "Sn3N2 keeps this space group, but differs much from Mg3N2 in its atoms' places or its cell's shape, and the mixing energy and Vegard's law are taken from that form.", "By a learned potential, Sn3N2 would distort in this structure and gain 219 meV per atom. Its energy and volume leave that out, while the alloy's cell was free to distort, so the mixing energy may be too low, and the departure from Vegard's law may be the distortion's.", "Among measured and predicted phases the hull is of Mg3N2 (Ia-3), MgSnN2 (Pna2_1) and Sn, and lies 39 meV per atom below those end members.", "The structure is the supercell's average, in Mg3N2's symmetry, and the atoms lie up to 0.68 Å from its sites. A learned potential took the relaxation's first steps, and DFT finished it."]}, "run_times": {"this_property": ["The learned potential PET-MAD, first guess at the structure, which DFT may not use, 2 runs (40 atoms): 14 s each on 4 vCPUs.", "r²SCAN single point (40 atoms, 3×3×3 k-mesh, spin-polarised): 16 s on 4 vCPUs (Intel Xeon).", "r²SCAN single point (40 atoms, 5×5×5 k-mesh): 24 s on 16 vCPUs (Intel Xeon).", "r²SCAN relaxation (40 atoms, 3×3×3 k-mesh, 5 steps): 5 s on 16 vCPUs (AMD EPYC).", "r²SCAN single point with band energies, 2 runs (40 atoms, 3×3×3 k-mesh): 5 s (bands at 16 k-points) and 9 s (bands at 25 k-points) on 16 vCPUs (AMD EPYC).", "r²SCAN single point, 4 runs (40 atoms): from 7 s (4×4×4 k-mesh, light settings) to 15 s (4×4×4 k-mesh, spin-polarised, light settings) on 16 vCPUs (AMD EPYC), summing to 50 s.", "r²SCAN single point, 3 runs (40 atoms): from 22 s (3×3×3 k-mesh, spin-polarised) to 39 s (24 k-points) on 4 vCPUs (AMD EPYC), summing to 83 s.", "r²SCAN relaxation, 4 runs: from 11 s (40 atoms, 3×3×3 k-mesh, 2 steps) to 1.7 min (120 atoms, 2×2×2 k-mesh, 8 steps) on 16 vCPUs (AMD EPYC), summing to 2.7 min.", "r²SCAN single point with band energies, 4 runs: from 19 s (40 atoms, 4×4×4 k-mesh, bands at 23 k-points) to 2.2 min (120 atoms, 1 k-point, bands at 20 k-points) on 16 vCPUs (AMD EPYC), summing to 3.8 min.", "r²SCAN single point with band energies (40 atoms, 3 k-points, bands at 4 k-points): 16 s on 4 vCPUs (AMD EPYC).", "The learned potential PET-MAD, relaxations of the shaken end members, with the choice of their supercell (120 atoms): 4.1 min on 4 vCPUs (AMD EPYC).", "HSE06 single point with band energies, 2 runs (40 atoms, bands at 4 k-points): 42 s (3×3×3 k-mesh) and 53 s (3 k-points) on 16 vCPUs (AMD EPYC).", "HSE06 single point with band energies (40 atoms, 3×3×3 k-mesh, bands at 4 k-points): 70 s on 32 vCPUs (AMD EPYC).", "icet and the learned potential PET-MAD, search for a special quasirandom structure, and its relaxation to start DFT from (120 atoms): 1.9 min on 4 vCPUs (AMD EPYC).", "r²SCAN+SOC single point with band energies, 2 runs: 12 s (40 atoms, 3 k-points, bands at 4 k-points) and 89 s (120 atoms, 1 k-point, bands at 2 k-points) on 16 vCPUs (AMD EPYC).", "HSE06 single point with unfolded bands (120 atoms, 1 k-point, bands at 4 k-points): 27 min on 16 vCPUs (AMD EPYC).", "Together these used 11 vCPU-hours.", "Its runs, timed or not, include those on its pure end members."]}}